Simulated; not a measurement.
{"material": "amorphous HfO₂", "defect": "Si in place of Hf", "method": "These results are calculated by density functional theory, in the hybrid HSE06 unless a key names another functional. The film is modelled by 6 periodic cells, with no surface, which were chosen from 12 for a low energy and a wide gap. First the learned potential PET-MAD-S 1.6 quenched them from the melt at about 70 K/ps, with springs to keep hot anions from pairing. r²SCAN then aged each by keeping whichever of over 100 local disturbances lowered it, and r²SCAN+rVV10 relaxed it to zero stress. Plain r²SCAN then relaxed its atoms once more. Each site is a random Hf atom of a cell. The film only relaxes about the defect, and isn't melted or annealed with it, so an impurity that was there during growth may be bonded otherwise. Our plane-wave PAW DFT code relaxed each charge at fixed volume and spin, first in r²SCAN (500 eV) from distorted starts and from the neighbouring charges' structures, and then in HSE06 (450 eV) from the best of those, at Γ. Spin–orbit coupling and zero-point motion are left out. Charged cells have Kumagai and Oba's correction, and vertical levels that of Gake et al., both in our own code, with the film's dielectric constants from perturbation theory in r²SCAN, at Γ in one to three of its cells.", "known_error": "In our tests, mostly on vacancies, H and main-group guests in oxides and nitrides, a site's thermodynamic level in HSE06 moved by 0.05 eV in VASP at the same structures (root mean square), by 0.2 in a cell four times as large, and by 0.2 with 60% more starts, which moved a mean of six sites by 0.1. Most hardly moved, and a few by 1 eV or more. Those starts moved HSE06's vertical levels by 0.4 eV, and formation energies in both HSE06 and r²SCAN by 0.2, apart from two sites in Si₃N₄. Where we compared them, HSE06's gaps of such cells lay from about 1.5 eV under measured ones (SiO₂ and AlN) to about 1 over (Nb₂O₅), so whether a level near an edge is in a real film's gap isn't settled.", "check_against_measurements": "In HSE06, eleven vertical levels in amorphous oxides were 0.9 eV from measured absorption, photoemission and detrapping energies (root mean square), which misses our bar of 0.6, though an absorption also has the attraction that these leave out. The error in a change was 1.2 eV, against 2.1 for predicting none. HSE06's thermodynamic levels in two silicate glasses failed against redox potentials in melts: under 80% of pairs were in order, and changes were worse than predicting none. A melt compensates each charge and these cells don't, and the errors follow the defect's charge, by about 1 eV for each unit.", "definitions": "A level is the Fermi level at which two relaxed charges are equal in energy, whatever barrier lies between them. A vertical level keeps the atoms of its first charge, and has no attraction between electron and hole. Each method's edges are its own highest filled and lowest empty levels of the same cell with nothing added. They can be tail states, and they and the film's own traps can lie on the miscoordinated atoms that a fast quench leaves. U is the level at which a charge gains an electron less that at which it loses one. It is given only at sites where every carrier is on or beside the defect, and the spin on the Si changes in both steps with no bond between anions made or broken, so its mean needn't be the difference of the mean levels. A carrier counts as spread if under about half of it lies in a sphere of 15 atoms' volume. So small a cell can't hold a shallow, hydrogen-like state. A state with no unpaired electron is spin-restricted. Each method has its own state of each charge, which is the lowest that it found, except that one with a spread carrier has to be 0.7 eV lower to count, and one with a carrier trapped elsewhere 0.5 eV. Charges that weren't tried can be lower, as the film itself can trap further carriers. A bond is any contact within 0.45 Å of the covalent radii's sum that no third atom bridges at over 80°. Formation energies have the Fermi level at the method's own valence edge, and exchange atoms with Si and hcp Hf. They leave out what the glass itself gained, where undoing the defect shows a gain. If the Si held all the change, its formal valence would be the charge plus 4. An atom's spin or share is that in its Voronoi cell.", "charges_tried": ["+1", "0", "−1", "−2"], "site": "1 of 6", "place_angstrom": [8.76, 3.55, 6.16], "bonds_of_the_Hf_that_was_there_in_r2scan": "O at 2.02, O at 2.03, O at 2.04, O at 2.10, O at 2.16, O at 2.28 Å", "the_host_cells_atoms_by_number_of_bonds_in_r2scan": {"Hf": {"6": 14, "7": 14, "8": 8}, "O": {"2": 1, "3": 41, "4": 29, "5": 1}}, "structure_before_relaxing_made_from_the_r2scan_host": {"lattice_angstrom": [[10.566, 0.143, -0.157], [0.142, 10.863, -0.103], [-0.16, -0.101, 11.085]], "positions_angstrom": {"Hf1": [2.83, 9.88, 4.2], "Hf2": [1.1, 7.46, 5.82], "Hf3": [1.39, 3.92, 6.67], "Hf4": [3.85, 0.9, 6.82], "Hf5": [7.63, 8.93, 0.02], "Hf6": [0.51, 0.97, 2.54], "Hf7": [5.43, 5.91, 0.82], "Hf8": [6.88, 2.79, 9.57], "Hf9": [0.2, 3.37, 9.79], "Hf10": [7.76, 5.95, 9.0], "Hf11": [4.7, 8.28, 9.58], "Hf12": [6.27, 1.46, 5.02], "Hf13": [2.4, 4.17, 1.29], "Hf14": [4.3, 10.54, 1.34], "Hf15": [9.91, 8.02, 3.05], "Hf16": [9.15, 10.54, 5.29], "Hf17": [3.37, 2.3, 9.87], "Hf18": [4.66, 7.24, 6.59], "Hf19": [7.89, 0.35, 2.36], "Hf20": [9.37, 0.56, 10.02], "Hf21": [6.86, 10.21, 8.13], "Hf22": [10.09, 8.23, 8.78], "Hf23": [6.33, 8.5, 3.11], "Hf24": [0.06, 4.59, 3.46], "Hf25": [2.98, 2.38, 4.25], "Hf26": [1.3, 10.69, 7.79], "Hf27": [5.25, 2.62, 1.64], "Hf28": [8.43, 3.65, 1.19], "Hf29": [0.07, 6.25, 0.44], "Hf30": [7.87, 7.48, 5.91], "Hf31": [2.57, 5.91, 9.0], "Hf32": [5.49, 4.24, 6.86], "Hf33": [1.37, 9.25, 11.39], "Hf34": [6.95, 5.21, 3.91], "Hf35": [3.57, 5.76, 3.68], "O36": [3.37, 9.23, 10.92], "O37": [9.57, 8.49, 5.09], "O38": [4.22, 0.54, 4.81], "O39": [8.63, 4.25, 3.15], "O40": [2.27, 2.12, 6.36], "O41": [9.65, 5.28, 9.69], "O42": [1.65, 5.54, 2.61], "O43": [7.63, 1.1, 8.89], "O44": [7.4, 4.0, 7.93], "O45": [3.64, 5.94, 1.58], "O46": [0.39, 12.24, 8.94], "O47": [6.81, 3.52, 5.24], "O48": [5.11, 5.43, 5.17], "O49": [10.19, 3.73, 7.6], "O50": [8.99, 2.66, 10.37], "O51": [10.46, 3.65, 5.08], "O52": [4.62, 2.68, 5.79], "O53": [3.1, 7.26, 5.18], "O54": [4.35, 1.15, 11.2], "O55": [5.33, 8.9, 7.7], "O56": [0.48, 11.11, 0.58], "O57": [2.15, -0.59, 2.12], "O58": [1.9, 2.61, -0.04], "O59": [2.14, 3.74, 8.69], "O60": [1.23, 8.68, 4.12], "O61": [7.28, 10.46, 4.15], "O62": [7.04, 4.73, 10.56], "O63": [3.84, 1.41, 2.5], "O64": [6.16, 7.8, 1.01], "O65": [2.97, 0.69, 8.67], "O66": [1.38, 2.88, 2.81], "O67": [6.01, 9.84, 10.01], "O68": [10.43, 4.32, 0.96], "O69": [8.49, 10.78, 0.35], "O70": [8.93, 7.05, 7.67], "O71": [0.64, 8.7, 7.35], "O72": [0.51, 8.13, 1.46], "O73": [8.61, 9.6, 9.19], "O74": [5.5, 6.5, 3.01], "O75": [8.98, 7.48, 10.52], "O76": [10.68, 6.4, 4.44], "O77": [6.57, 1.85, 3.04], "O78": [4.28, 3.85, 0.23], "O79": [2.4, 4.37, 4.91], "O80": [1.57, 5.08, 10.73], "O81": [3.95, 5.31, 7.51], "O82": [3.97, 3.81, 2.96], "O83": [7.83, 7.12, 3.82], "O84": [8.25, 5.44, 5.61], "O85": [5.99, 8.08, 5.23], "O86": [9.84, 10.76, 3.3], "O87": [0.06, 11.17, 6.43], "O88": [6.11, -0.6, 1.78], "O89": [9.62, 6.34, 2.04], "O90": [6.39, 6.3, 7.3], "O91": [4.21, 6.37, 10.19], "O92": [3.28, 7.69, 8.19], "O93": [6.61, 7.43, 9.67], "O94": [6.91, 2.36, 0.45], "O95": [5.85, 0.65, 6.95], "O96": [9.22, 1.97, 2.02], "O97": [1.09, 7.4, 10.07], "O98": [8.2, 1.56, 5.74], "O99": [6.47, 4.42, 1.95], "O100": [8.0, 9.49, 6.66], "O101": [0.52, 9.84, 9.56], "O102": [8.29, 8.94, 2.13], "O103": [1.32, 5.94, 7.26], "O104": [1.69, 0.76, 4.18], "O105": [2.78, 10.13, 6.31], "O106": [4.37, 9.18, 3.05], "O107": [5.03, 2.86, 8.65], "Si108": [8.76, 3.55, 6.16]}}, "gap_in_hse06_ev": 5.63, "gap_in_r2scan_ev": 4.49, "levels": [{"charges": "+1/0", "above_valence_edge_in_hse06_ev": 1.41, "below_conduction_edge_in_hse06_ev": 4.23, "above_valence_edge_in_r2scan_ev": 0.74, "notes_on_hse06": ["Here the spin changes on the atoms beside the Si, and hardly on the Si itself."]}, {"charges": "0/−1", "above_valence_edge_in_hse06_ev": 5.35, "below_conduction_edge_in_hse06_ev": 0.28, "above_valence_edge_in_r2scan_ev": 4.46}, {"charges": "−1/−2", "above_valence_edge_in_hse06_ev": 4.81, "below_conduction_edge_in_hse06_ev": 0.82, "above_valence_edge_in_r2scan_ev": 4.09}, {"charges": "0/−2", "above_valence_edge_in_hse06_ev": 5.08, "below_conduction_edge_in_hse06_ev": 0.55, "above_valence_edge_in_r2scan_ev": 4.28}], "vertical_levels": [{"from_charge": "+1", "to_charge": "0", "above_valence_edge_in_hse06_ev": 3.39, "below_conduction_edge_in_hse06_ev": 2.24}, {"from_charge": "−1", "to_charge": "0", "above_valence_edge_in_hse06_ev": 2.66, "below_conduction_edge_in_hse06_ev": 2.97}, {"from_charge": "−2", "to_charge": "−1", "above_valence_edge_in_hse06_ev": 3.06, "below_conduction_edge_in_hse06_ev": 2.57}], "u_by_charge_in_hse06_ev": {"−1": -0.54}, "states_in_hse06": [{"charge": "+1", "unpaired_electrons": 1, "carriers": "on or beside the defect", "lowest_of_the_charges_tried_at_fermi_levels": "below 1.41 eV", "formation_energy_in_r2scan_ev": 3.41, "correction_included_in_hse06_ev": -0.2, "bonds_of_the_added_Si": "O at 1.65, O at 1.66, O at 1.66, O at 1.66 Å", "atoms_with_most_spin": [{"atom": "O84", "spin": 0.51, "from_the_added_atom_angstrom": 1.7, "bonds": "Si at 1.66, Hf at 2.31 Å"}, {"atom": "O47", "spin": 0.44, "from_the_added_atom_angstrom": 2.7, "bonds": "Hf at 2.06, Hf at 2.11, Hf at 2.16 Å"}], "other_minima": [{"uncorrected_energy_over_this_in_hse06_ev": 0.29, "unpaired_electrons": 1}, {"uncorrected_energy_over_this_in_hse06_ev": 0.57, "unpaired_electrons": 1, "carriers": "some trapped elsewhere in the film"}], "unpaired_electrons_tried_in_either_method": [1], "starts": {"HSE06": 3, "r²SCAN": 12}, "largest_force_ev_per_angstrom": 0.025, "relaxed_positions_of_atoms_that_moved_over_0.15_angstrom": {"Hf30": [7.78, 7.69, 5.98], "O44": [7.17, 4.11, 8.12], "O47": [6.66, 3.59, 5.19], "O49": [10.07, 3.55, 7.37], "O51": [10.5, 3.49, 4.98], "O61": [7.4, 10.66, 4.25], "O83": [7.82, 6.98, 4.07], "O84": [8.32, 4.66, 5.68], "O85": [5.92, 8.24, 5.2], "O90": [6.5, 6.36, 7.09], "O98": [8.39, 1.87, 5.72], "Si108": [9.21, 3.29, 5.99]}}, {"charge": "0", "unpaired_electrons": 0, "lowest_of_the_charges_tried_at_fermi_levels": "above 1.41 eV and below 5.08 eV", "formation_energy_in_r2scan_ev": 4.15, "bonds_of_the_added_Si": "O at 1.64, O at 1.67, O at 1.67, O at 1.67 Å", "unpaired_electrons_tried_in_either_method": [0], "starts": {"HSE06": 1, "r²SCAN": 10}, "largest_force_ev_per_angstrom": 0.039, "relaxed_positions_of_atoms_that_moved_over_0.15_angstrom": {"Hf32": [5.62, 4.35, 6.67], "O44": [7.12, 4.13, 8.09], "O47": [6.32, 3.52, 4.75], "O48": [5.1, 5.63, 5.18], "O49": [9.99, 3.65, 7.38], "O52": [4.59, 2.71, 6.04], "O61": [7.4, 10.67, 4.25], "O81": [4.11, 5.32, 7.57], "O83": [7.85, 7.04, 3.99], "O84": [8.17, 4.83, 5.69], "O90": [6.52, 6.45, 7.15], "O98": [8.26, 2.05, 5.75], "O107": [4.95, 2.55, 8.77], "Si108": [9.06, 3.49, 6.0]}}, {"charge": "−1", "unpaired_electrons": 1, "carriers": "on or beside the defect", "formation_energy_in_r2scan_ev": 8.61, "correction_included_in_hse06_ev": 0.36, "bonds_of_the_added_Si": "O at 1.67, O at 1.69, O at 1.69 Å", "atoms_with_most_spin": [{"atom": "Si108", "spin": 0.6}], "other_minima": [{"uncorrected_energy_over_this_in_hse06_ev": -0.34, "unpaired_electrons": 1, "carriers": "some trapped elsewhere in the film"}], "unpaired_electrons_tried_in_either_method": [1], "starts": {"HSE06": 2, "r²SCAN": 18}, "largest_force_ev_per_angstrom": 0.013, "relaxed_positions_of_atoms_that_moved_over_0.15_angstrom": {"O44": [7.24, 4.12, 8.1], "O49": [10.16, 3.97, 7.52], "O61": [7.24, 10.32, 4.06], "O84": [8.41, 5.36, 5.68], "O98": [8.07, 1.36, 5.68], "Si108": [9.13, 3.94, 6.19]}}, {"charge": "−2", "unpaired_electrons": 0, "carriers": "on or beside the defect", "lowest_of_the_charges_tried_at_fermi_levels": "above 5.08 eV", "formation_energy_in_r2scan_ev": 12.7, "correction_included_in_hse06_ev": 0.86, "bonds_of_the_added_Si": "O at 1.77, O at 1.79, O at 1.84 Å", "other_minima": [{"uncorrected_energy_over_this_in_hse06_ev": 0.46, "unpaired_electrons": 2, "carriers": "some trapped elsewhere in the film"}], "unpaired_electrons_tried_in_either_method": [0, 2], "starts": {"HSE06": 2, "r²SCAN": 19}, "largest_force_ev_per_angstrom": 0.039, "relaxed_positions_of_atoms_that_moved_over_0.15_angstrom": {"Hf32": [5.6, 4.25, 6.75], "O44": [7.11, 4.21, 8.2], "O47": [6.54, 3.47, 4.91], "O49": [10.17, 3.96, 7.58], "O51": [10.39, 3.77, 5.17], "O52": [4.55, 2.69, 5.94], "O61": [7.22, 10.09, 4.05], "O62": [7.06, 4.81, 10.72], "O77": [6.33, 1.58, 2.91], "O81": [4.09, 5.28, 7.59], "O84": [8.24, 5.26, 5.69], "O86": [9.93, 10.5, 3.19], "O87": [-0.15, 11.19, 6.5], "O88": [6.14, -0.74, 1.68], "O90": [6.47, 6.44, 7.26], "O98": [8.22, 1.29, 4.63], "O107": [4.98, 2.59, 8.68], "Si108": [9.0, 3.68, 6.25]}}]}